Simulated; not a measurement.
{"material": "amorphous SiO₂/largely crystalline HfO₂ with an oxide layer of V, at 3.6×10¹⁴ cations/cm²", "family": "thinner and thicker dipole layers between amorphous silica and largely crystalline hafnia", "design": {"dopant": "V", "codopant": null, "share": 50, "cations": 4}, "added_cations_1e14_per_cm2": {"V": 3.63}, "method": "Learned potentials made this structure. NEP89 quenched the two films, and PET-MAD relaxed them, and then, with every mass set to 25 u, melted the middle of the stack at 5000 K, held it at 3200 K for 4.5 ps, cooled it to 1400 K in 9 ps and then to 100 K, and relaxed it. r²SCAN at 500 eV (PAW, Γ point, dipole correction) then relaxed it for up to 12 steps, towards 0.12 eV/Å. Atoms tagged 0 stayed where the potentials put them, and those tagged 2 moved as one body. The undoped stacks' and crystalline oxides' values were calculated beforehand in the DFT code, with the same PAW files. A threshold shift is the vacuum step of a blank, which is the same stack with a layer of HfO₂, less this stack's. The blank's layer has as many cations as this one. What HSE06 adds to the blank is taken from a blank with eight. No cell was tested for whether bonds still join the silica to the hafnia.", "check_against_measurements": "At this dose the method failed its check. With La, Al and Y, mean shifts from the blank were 0.165 V off, where predicting no shift gives 0.166, though the three came out in the measured order. From the stack with no layer, which wasn't the check's zero, they were 0.05 V off. The measured values were interpolated or scaled from other doses, and the other elements and quantities are unchecked at this one. No measured shift was compared for V.", "limits": "There is no silicon channel, gate metal or fixed charge, and the layer was put at the interface by hand. The potentials have no explicit long-range electrostatics. PET-MAD's energies favour large dipoles more than r²SCAN's do, so it probably exaggerates differences between layers. The slab's free faces can set its gap. The melt's height is fixed by an assumed volume for each oxide, which the added thickness mostly repeats.", "note": "This is one small glass. Its step scatters from glass to glass by 0.6 to 1.2 V, depending on the layer, so only the mean of many is a prediction. A state's shares are as the DFT code divides it among the atoms, and another division would give other shares.", "zero_of_the_shifts": "The blank only adds HfO₂ to HfO₂, which should shift nothing, yet its vacuum step lies 0.21 ± 0.05 V from that of the stack with no layer, for an unknown cause. So the zero of these shifts is unsure by about that much, and those from the blank were mostly more negative than the measured ones. This layer's mean shift is negative from the blank and positive from the stack with no layer, so the calculation doesn't show which way it moves a threshold.", "threshold_shift_of_all_cells_V": {"mean": -0.183, "standard_error": 0.064, "cells": 127, "mean_from_the_stack_with_no_layer": 0.032}, "r2SCAN": {"vacuum_step_hafnia_less_silica_eV": -1.292, "slab_gap_eV": 2.411, "highest_filled_state_shares": {"O": 0.96, "Si": 0.0, "Hf": 0.04, "V": 0.0}, "lowest_empty_state_shares": {"O": 0.28, "Si": 0.0, "Hf": 0.02, "V": 0.69}, "threshold_shift_V": -1.183, "largest_force_left_eV_per_angstrom": 0.07, "dopants": {"V": {"effective_coordination_number": 3.69, "oxygen_bond_angstrom": 1.694, "share_of_its_oxygens_on_Si": 0.27, "share_of_its_oxygens_on_Hf": 0.47}}, "Si_O_Si_bridges": 46, "oxygens_on_one_Si": 4, "O_O_bonds": 0}, "structure_from_the_learned_potentials": {"cell_angstrom": [10.5, 10.5, 28.0], "elements": "O O O O O O Si Si Si O O O Si O Si Si Si Si O O O O O Si O O O Si O O Si O O O Si O O O Si O O Si O O O O O Si Si O Si O O O O O Si O O Si O Si O Si Si Si O O Si O O O O Hf Hf O Hf Hf O O Hf O O O Hf O O O O O O O Hf O Hf O O O O O Hf Hf O O O Hf Hf Hf O Hf O Hf O O O Hf O Hf O O O O O Hf O O O O O Hf O O Hf O Hf O O O Hf O O Hf Hf O O V V O O O O O O O O O V V", "tags": "11001100000011010001100001110101101101101100000100001011100001010101011112222112122221212122212121222122211211112112121221211112221211111111221211111111111111", "positions_angstrom": [[2.549, 4.703, 12.93], [2.841, 5.596, 10.454], [2.245, 6.961, 5.793], [9.739, 0.756, 5.006], [0.925, 1.314, 10.877], [6.905, 9.959, 10.068], [4.377, 3.445, 6.574], [8.325, 4.834, 6.355], [2.793, 5.748, 6.721], [3.972, 4.904, 5.942], [1.731, 2.239, 8.644], [9.006, 8.667, 5.334], [5.037, 10.476, 13.167], [4.551, 9.066, 12.539], [6.05, 4.673, 8.583], [7.528, 0.13, 11.403], [5.438, 9.182, 6.411], [8.047, 7.608, 6.131], [8.058, 1.578, 6.777], [3.117, 2.78, 10.809], [4.143, 7.842, 10.243], [2.16, 9.079, 7.544], [0.265, 2.458, 6.583], [9.608, 6.411, 8.366], [4.755, 3.789, 8.135], [7.119, 3.81, 9.459], [2.484, 7.385, 12.258], [1.14, 10.24, 10.932], [3.973, 8.956, 5.735], [8.584, 4.089, 11.538], [6.451, 1.424, 6.655], [8.017, 1.629, 10.989], [3.822, 6.524, 17.444], [10.213, 9.863, 7.214], [9.936, 4.846, 10.968], [0.513, 3.774, 10.365], [1.187, 9.284, 5.136], [5.453, 5.877, 9.441], [4.461, 1.972, 11.239], [9.506, 5.06, 7.467], [9.396, 5.928, 9.873], [2.067, 5.842, 11.895], [5.422, 9.258, 8.054], [1.712, 4.614, 7.193], [3.032, 2.526, 6.461], [6.487, 8.022, 6.004], [5.645, 2.652, 5.943], [3.915, 6.415, 9.537], [9.346, 2.083, 5.917], [3.34, 6.514, 8.034], [2.411, 8.58, 6.008], [6.914, 4.845, 7.202], [6.548, 0.247, 12.687], [8.411, 7.38, 7.74], [0.439, 9.489, 9.68], [8.663, 9.59, 11.94], [1.61, 2.599, 10.205], [0.404, 7.352, 8.137], [8.251, 6.157, 5.418], [1.647, 2.975, 7.215], [6.047, 0.08, 5.851], [3.442, 8.482, 11.541], [5.942, 1.275, 8.188], [7.372, 3.134, 10.902], [10.173, 9.781, 5.592], [5.689, 10.486, 9.126], [8.738, 3.546, 5.433], [4.695, 0.717, 10.203], [0.667, 8.96, 8.157], [5.803, 2.921, 11.427], [2.65, 9.746, 10.943], [4.168, 1.256, 12.682], [10.362, 8.041, 14.136], [2.023, 4.432, 21.461], [9.02, 4.426, 21.467], [0.272, 0.291, 21.17], [0.277, 7.016, 22.563], [7.288, 8.001, 18.841], [9.376, 0.04, 14.454], [7.274, 5.541, 21.183], [8.899, 0.227, 17.652], [7.274, 0.292, 21.176], [5.526, 5.872, 22.994], [0.256, 3.012, 20.978], [3.773, 1.763, 22.562], [9.103, 9.458, 19.305], [2.022, 0.623, 22.98], [4.285, 9.046, 17.177], [5.52, 3.06, 22.947], [1.95, 6.792, 19.146], [2.032, 8.316, 22.926], [3.79, 8.265, 20.974], [0.268, 1.764, 22.562], [5.514, 6.898, 19.262], [3.781, 7.018, 22.562], [2.038, 4.102, 19.331], [9.027, 8.313, 22.94], [0.172, 4.382, 17.499], [2.027, 5.876, 22.986], [2.015, 3.062, 22.928], [5.527, 9.678, 21.458], [0.417, 8.134, 18.869], [9.023, 0.618, 22.987], [3.776, 0.292, 21.168], [5.531, 8.314, 22.937], [7.242, 2.76, 18.881], [5.596, 0.181, 17.716], [5.526, 4.427, 21.47], [1.147, 7.167, 16.873], [3.744, 2.668, 18.852], [1.933, 1.758, 18.553], [5.486, 5.425, 17.839], [5.518, 0.617, 22.985], [2.173, 2.355, 15.047], [0.712, 9.943, 12.476], [7.271, 1.764, 22.569], [5.519, 1.613, 19.161], [9.022, 9.677, 21.46], [3.854, 4.044, 17.43], [9.03, 5.87, 22.991], [3.781, 3.013, 20.981], [0.424, 5.784, 11.871], [3.778, 5.54, 21.177], [1.962, 1.132, 16.519], [7.251, 9.387, 17.399], [5.558, 4.144, 19.382], [7.106, 6.583, 17.376], [9.014, 3.061, 22.945], [7.269, 3.011, 20.984], [2.025, 9.682, 21.454], [10.492, 1.385, 17.065], [0.273, 5.538, 21.177], [3.729, 7.977, 18.902], [2.035, 9.342, 19.234], [0.208, 2.829, 18.819], [8.903, 4.166, 19.334], [3.921, 1.23, 17.195], [9.006, 1.65, 19.119], [2.154, 5.327, 17.607], [5.501, 9.431, 19.336], [0.271, 8.263, 20.977], [7.279, 7.018, 22.569], [8.8, 5.334, 17.611], [7.28, 8.262, 20.979], [4.892, 10.253, 14.775], [1.708, 3.944, 14.361], [10.391, 7.711, 15.86], [9.179, 6.909, 18.835], [2.0, 5.056, 15.601], [0.146, 3.881, 14.079], [3.644, 7.682, 14.878], [7.242, 1.367, 17.293], [9.314, 6.463, 15.923], [7.177, 4.103, 17.345], [10.02, 9.021, 16.955], [2.099, 9.823, 15.643], [3.695, 9.115, 15.518], [9.778, 9.511, 13.311]]}, "structure_after_r2SCAN": {"cell_angstrom": [10.5, 10.5, 28.0], "elements": "O O O O O O Si Si Si O O O Si O Si Si Si Si O O O O O Si O O O Si O O Si O O O Si O O O Si O O Si O O O O O Si Si O Si O O O O O Si O O Si O Si O Si Si Si O O Si O O O O Hf Hf O Hf Hf O O Hf O O O Hf O O O O O O O Hf O Hf O O O O O Hf Hf O O O Hf Hf Hf O Hf O Hf O O O Hf O Hf O O O O O Hf O O O O O Hf O O Hf O Hf O O O Hf O O Hf Hf O O V V O O O O O O O O O V V", "tags": "11001100000011010001100001110101101101101100000100001011100001010101011112222112122221212122212121222122211211112112121221211112221211111111221211111111111111", "positions_angstrom": [[2.427, 4.832, 13.1], [2.843, 5.591, 10.502], [2.245, 6.961, 5.793], [9.739, 0.756, 5.006], [0.907, 1.293, 10.888], [6.79, 9.975, 10.158], [4.377, 3.445, 6.574], [8.325, 4.834, 6.355], [2.793, 5.748, 6.721], [3.972, 4.904, 5.942], [1.731, 2.239, 8.644], [9.006, 8.667, 5.334], [4.882, 10.519, 13.226], [4.461, 9.091, 12.594], [6.05, 4.673, 8.583], [7.399, 0.164, 11.496], [5.438, 9.182, 6.411], [8.047, 7.608, 6.131], [8.058, 1.578, 6.777], [3.042, 2.836, 10.82], [4.148, 7.825, 10.276], [2.16, 9.079, 7.544], [0.265, 2.458, 6.583], [9.608, 6.411, 8.366], [4.755, 3.789, 8.135], [7.095, 3.79, 9.463], [2.428, 7.42, 12.247], [1.137, 10.218, 10.914], [3.973, 8.956, 5.735], [8.52, 4.12, 11.552], [6.451, 1.424, 6.655], [7.908, 1.65, 11.07], [3.383, 6.777, 17.66], [10.213, 9.863, 7.214], [9.882, 4.849, 10.961], [0.428, 3.748, 10.351], [1.187, 9.284, 5.136], [5.441, 5.868, 9.447], [4.386, 2.018, 11.224], [9.506, 5.06, 7.467], [9.35, 5.928, 9.862], [2.026, 5.872, 11.924], [5.422, 9.258, 8.054], [1.712, 4.614, 7.193], [3.032, 2.526, 6.461], [6.487, 8.022, 6.004], [5.645, 2.652, 5.943], [3.903, 6.407, 9.554], [9.346, 2.083, 5.917], [3.34, 6.514, 8.034], [2.411, 8.58, 6.008], [6.914, 4.845, 7.202], [6.422, 0.266, 12.793], [8.411, 7.38, 7.74], [0.416, 9.485, 9.668], [8.577, 9.676, 12.028], [1.552, 2.596, 10.204], [0.404, 7.352, 8.137], [8.251, 6.157, 5.418], [1.647, 2.975, 7.215], [6.047, 0.08, 5.851], [3.411, 8.493, 11.54], [5.942, 1.275, 8.188], [7.305, 3.161, 10.932], [10.173, 9.781, 5.592], [5.64, 10.503, 9.133], [8.738, 3.546, 5.433], [4.629, 0.788, 10.164], [0.667, 8.96, 8.157], [5.722, 2.974, 11.436], [2.654, 9.748, 10.88], [4.057, 1.288, 12.65], [10.055, 8.303, 14.375], [1.582, 4.644, 21.692], [8.579, 4.638, 21.698], [-0.17, 0.503, 21.4], [-0.165, 7.228, 22.793], [6.854, 8.23, 19.068], [9.534, 0.48, 14.256], [6.833, 5.753, 21.413], [8.463, 0.475, 17.926], [6.833, 0.504, 21.407], [5.084, 6.084, 23.224], [-0.186, 3.224, 21.209], [3.331, 1.975, 22.793], [8.676, 9.681, 19.541], [1.58, 0.835, 23.21], [3.891, 9.282, 17.349], [5.079, 3.272, 23.177], [1.517, 7.018, 19.376], [1.59, 8.528, 23.156], [3.349, 8.477, 21.204], [-0.174, 1.976, 22.792], [5.074, 7.126, 19.481], [3.34, 7.23, 22.792], [1.593, 4.329, 19.551], [8.586, 8.525, 23.17], [-0.256, 4.622, 17.709], [1.586, 6.088, 23.216], [1.574, 3.274, 23.159], [5.085, 9.89, 21.688], [-0.009, 8.357, 19.102], [8.582, 0.83, 23.218], [3.334, 0.504, 21.398], [5.09, 8.526, 23.168], [6.803, 3.004, 19.112], [5.16, 0.428, 17.964], [5.085, 4.639, 21.701], [0.712, 7.437, 17.128], [3.306, 2.908, 19.078], [1.498, 1.993, 18.771], [5.048, 5.669, 18.062], [5.076, 0.829, 23.216], [1.78, 2.664, 15.309], [0.706, 9.806, 12.421], [6.829, 1.976, 22.8], [5.078, 1.849, 19.402], [8.581, 9.889, 21.691], [3.405, 4.288, 17.657], [8.588, 6.082, 23.222], [3.339, 3.225, 21.212], [0.394, 5.794, 11.818], [3.337, 5.752, 21.408], [1.529, 1.393, 16.73], [6.818, 9.632, 17.649], [5.112, 4.374, 19.602], [6.677, 6.828, 17.607], [8.572, 3.273, 23.176], [6.827, 3.223, 21.215], [1.583, 9.894, 21.684], [10.053, 1.612, 17.296], [-0.169, 5.75, 21.407], [3.298, 8.22, 19.11], [1.597, 9.573, 19.442], [-0.223, 3.069, 19.045], [8.469, 4.405, 19.553], [3.491, 1.471, 17.415], [8.574, 1.892, 19.375], [1.719, 5.572, 17.815], [5.042, 9.656, 19.561], [-0.171, 8.475, 21.207], [6.837, 7.23, 22.799], [8.369, 5.578, 17.832], [6.839, 8.474, 21.21], [4.587, 10.391, 14.827], [1.442, 4.24, 14.531], [9.964, 7.958, 16.085], [8.75, 7.144, 19.054], [1.598, 5.375, 15.779], [-0.081, 4.205, 14.092], [3.176, 7.962, 15.035], [6.81, 1.612, 17.54], [8.883, 6.712, 16.13], [6.749, 4.347, 17.581], [9.541, 9.277, 17.136], [1.752, 10.128, 15.807], [3.333, 9.388, 15.674], [9.754, 9.712, 13.335]]}, "run_times": ["melt and quench of 2 cells with the learned potential PET-MAD, 64 runs (158 atoms): 4,164 to 5,514 s each on 4 vCPUs (AMD EPYC).", "r²SCAN relaxation, 128 runs (158 atoms): 107 to 878 s each on 16 vCPUs (AMD EPYC, Intel Xeon).", "HSE06 single point, 4 runs (158 atoms): 490 to 1,251 s each on 16 vCPUs (AMD EPYC, Intel Xeon)."]}